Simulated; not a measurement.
{"formula": "Ca4Pu3RuN8", "space_group": "R-3m", "property": "Mössbauer parameters", "of": {"nucleus": "99Ru"}, "method": {"name": "r²SCAN", "program": "dft", "known_error": "In our tests its isomer shifts missed 11 measured ones by 0.06 mm/s on average, of a range of 1.9."}, "notes": ["The parameters are for atoms at rest. Velocities are for the γ ray of 89.4 keV. The coupling is eQVzz, for the excited level's tabulated quadrupole moment Q of +231 mb (Stone, IAEA, INDC(NDS)-0833, 2021).", "The hyperfine field rests on the calculated magnetic order, leaves out its orbital and dipolar parts, which can be as large, and isn't given as a value. In our tests on two oxides, with parallel spins, it was 0.9 and 2.9 times the measured one.", "The isomer shift is against Ru metal, from the density at the nucleus by a straight line that is fitted to the measured shifts of 11 sites. Four of those are complex ions, which we calculated in salts of our own choice. We haven't compared this nucleus's calculated couplings with measured ones.", "Spin–orbit coupling is left out, which can move the gradients at and beside Pu. In our tests it moved some heavy elements' by next to nothing, and Bi's in Bi₂Se₃ by over half.", "The gradients are those of the magnetic state, whose order, uneven filling of the orbitals or slight distortion can give a site a gradient or an asymmetry that the structure's symmetry forbids.", "The gradient at Ru depends on how its open d shell is filled, which spin–orbit coupling, left out here, can change. In our tests on four salts of Fe with nearly degenerate d orbitals, the splittings were mostly 1.6 to 3 times too large.", "The remaining notes are on the crystal's structure and ground state.", "A partly filled 5f shell has several states in r²SCAN, and a calculation can end in one that is up to 0.1 eV per atom above the lowest, with another gap and another ranking of the magnetic orders. In our tests, r²SCAN's volumes for metals with moments on plutonium ran from 6% too small to 10% too large.", "The ground state's moments on plutonium are the spins alone, without the orbital moments that spin–orbit coupling brings. The real moments on plutonium, and their order, may be quite different, and in many such metals they vanish.", "DFT can miss strong correlation in the 5f bands of plutonium, so the real states at the Fermi level may be quite different.", "r²SCAN can give a metal moments that are too large, or that the real one lacks, and can choose the wrong order."], "structure": {"cell": {"a": 6.754, "c": 16.893}, "sites": [["Ca", "3a", 0, 0, 0], ["Ca", "9e", 0.5, 0, 0], ["Pu", "9d", 0.5, 0, 0.5], ["Ru", "3b", 0, 0, 0.5], ["N", "6c", 0, 0, 0.2417], ["N", "18h", 0.1672, 0.8328, 0.094]], "relaxed_in": "r²SCAN", "starting_structure": "a calculated one from the Alexandria database"}, "values": {"sites": {"Ru": {"isomer_shift_mm_per_s": -0.7, "quadrupole_coupling_mm_per_s": -0.61, "Vzz_1e21_V_per_m2": -7.81, "asymmetry": 0, "Vzz_axis": "along c", "contact_hyperfine_field_T": null}}}, "ground_state": {"method": "r²SCAN", "program": "dft", "energy_above_hull_meV_per_atom": 36, "magnetic_order": "ferrimagnetic"}, "notes_on_the_results": {"notes": ["At Ru the calculation gives a contact hyperfine field of +13.6 T, counted as positive along the crystal's net spin moment.", "By Löwdin's projections, Ru's d orbitals hold 6.76 electrons, and dxy + dx²−y² − (dxz + dyz)/2 − dz² is −0.27, with z along the axis of Vzz. These counts move charge from anions to cations, so they compare only between sites with like neighbours, and to about 0.03 electron. A positive imbalance makes Vzz more positive, but uneven p orbitals, which aren't counted, often outweigh it.", "The remaining notes are on the crystal's structure and ground state.", "Spin–orbit coupling takes the ground state's density of states at the Fermi level from 0.24 to 0.12 per eV per atom."]}, "run_times": {"this_property": ["r²SCAN single point with electric field gradients, 2 runs (16 atoms, spin-polarised): 59 s (432 k-points) and 2.6 min (1,024 k-points) on 16 vCPUs (Intel Xeon).", "r²SCAN single point (16 atoms, 1,024 k-points, spin-polarised): 3.0 min on 16 vCPUs (Intel Xeon).", "Together these used 1.8 vCPU-hours."]}}